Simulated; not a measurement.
{"formula": "Sr2Cu3GaSn4", "space_group": "P-4m2", "property": "Bader charges", "method": {"name": "r²SCAN, with Bader's analysis of the density", "program": "our DFT code", "known_error": "In our tests on over 100 crystals, our DFT code's and VASP's mean charges of an element differed by 0.01 e in the median, and by about 0.3 e at most, in perchlorates, where our DFT code's match a calculation with all the electrons."}, "notes": ["Sites are numbered by element in the order of the structure's list, and are given only where an element's atoms differ by 0.05 e or more.", "A Bader charge is not an oxidation state: in a salt it's usually smaller, and in an alloy it also counts how the atoms share the space.", "Our own script averages the atoms' charges, and gives any maximum of the density on a bond between two like atoms of a non-metal or metalloid to those atoms.", "Electrons between the atoms, as in an electride, count as an atom's unless the density has a maximum there.", "The values leave out spin–orbit coupling."], "values": {"mean_charges_e": {"Sr": 1.39, "Cu": -0.4, "Ga": -0.14, "Sn": -0.36}, "charges_of_unlike_sites_e": {"Cu1": -0.28, "Cu2": -0.46, "Sn1": -0.21, "Sn2": -0.21, "Sn3": -0.51}, "mean_basin_volumes_Å3": {"Sr": 19.7, "Cu": 18.7, "Ga": 20.8, "Sn": 27.8}}, "structure": {"cell": {"a": 4.506, "c": 11.193}, "sites": [["Sr", "2g", 0, 0.5, 0.249], ["Cu", "1a", 0, 0, 0], ["Cu", "2g", 0, 0.5, 0.6322], ["Ga", "1b", 0.5, 0.5, 0], ["Sn", "1c", 0.5, 0.5, 0.5], ["Sn", "1d", 0, 0, 0.5], ["Sn", "2g", 0, 0.5, 0.8627]], "relaxed_in": "r²SCAN", "starting_structure": "a calculated one from the Alexandria database"}, "ground_state": {"method": "r²SCAN", "program": "our DFT code", "energy_above_hull_meV_per_atom": 34, "magnetic_order": "none"}, "run_times": {"this_property": ["Our DFT code, r²SCAN single point with Bader charges (10 atoms, 384 k-points): 45 s on 4 vCPUs (AMD EPYC)."]}}